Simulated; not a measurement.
{"formula": "In6Bi", "space_group": "R-3", "property": "plasma frequency and Fermi velocity", "method": {"name": "r²SCAN", "program": "The DFT code and BoltzTraP2 26.3.1", "known_error": "In our tests on 28 metals, its plasma frequencies missed the measured ones by 13% in the median and were mostly too high, most of all in the magnets Fe and FeSn, at 1.7 and 2.6 times the measured."}, "notes": ["BoltzTraP2 interpolated the bands from 4692 irreducible k-points. The sums over the Fermi surface are at 300 K, without spin–orbit coupling. The plasma frequency is Drude's, unscreened. All electrons are taken to have one mean free path λ, which isn't calculated. Correlations that make electrons heavier are left out."], "caution": "The crystal's structure or ground state is in some doubt; see the notes after the results.", "values": {"plasma_frequency_eV": 7.95, "rms_fermi_velocity_1e5_m_per_s": 12.3, "resistivity_times_mean_free_path_1e-16_ohm_m2": 10.0, "lowest_plasma_frequency_eV": 7.92, "highest_plasma_frequency_eV": 7.99, "resistivity_times_mean_free_path_along_best_axis_1e-16_ohm_m2": 9.78, "resistivity_times_mean_free_path_along_worst_axis_1e-16_ohm_m2": 10.1}, "structure": {"cell": {"a": 14.603, "c": 3.164}, "sites": [["In", "18f", 0.0564, 0.2489, 1.0423], ["Bi", "3a", 0, 0, 0]], "relaxed_in": "r²SCAN", "starting_structure": "a calculated one from the Alexandria database"}, "ground_state": {"method": "r²SCAN", "program": "dft", "energy_above_hull_meV_per_atom": 52, "magnetic_order": "none"}, "notes_on_the_results": {"notes": ["The plasma frequency is 7.92 eV in the ab plane and 7.99 along c, with a root mean square of 7.95. On their own k-mesh, these sums have 0.45 states per eV and atom at the Fermi level.", "The resistivity times λ is 10.1 × 10⁻¹⁶ Ω m² in the ab plane and 9.78 along c, with a harmonic mean of 10.0.", "The remaining notes are on the crystal's structure and ground state.", "The crystal's relaxation moved far from the starting structure."]}, "run_times": {"this_property": ["r²SCAN single point with band energies (7 atoms, 270 k-points, bands at 91 k-points): 16 s on 4 vCPUs (AMD EPYC).", "r²SCAN single point with band energies, 9 runs (7 atoms, 270 k-points): from 10 s (bands at 226 k-points) to 43 s (bands at 2,346 k-points) on 16 vCPUs (AMD EPYC), summing to 3.4 min.", "BoltzTraP2, band interpolation and Boltzmann transport, 4 runs (7 atoms): from 13 s (8 bands, 596 irreducible k-points) to 25 s (8 bands, 1,618 irreducible k-points) on 4 vCPUs, summing to 75 s.", "BoltzTraP2, band interpolation and Boltzmann transport (7 atoms, 8 bands, 4,692 irreducible k-points): 91 s on 32 vCPUs (AMD EPYC).", "Together these used 1.8 vCPU-hours."]}}